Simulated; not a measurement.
{"material": "amorphous Hf₅₂Al₃₆Si₁₂ oxide", "family": "amorphous high-κ oxides", "design": {"base": "Hf", "second": "Si", "second_percent": 12, "third": "Al", "third_percent": 36, "fourth": null, "fourth_percent": 0, "nitrogen": 0}, "nominal_atomic_percent": {"Al": 12.77, "Hf": 18.44, "O": 64.54, "Si": 4.26}, "method": "One cell of this glass, which learned potentials quenched from the melt and DFT then relaxed. One cell's values scatter about the glass's. Springs kept the hot anions from pairing. So fast a quench leaves more disorder than a real glass has, and the composition may really crystallise or unmix. VASP then calculated the cells in r²SCAN+rVV10 at one k-point, without spin. A cell counts as relaxed if no force is over 0.15 eV/Å. A learned potential proposes how the ions follow a strain or a field, and directions in which it slides are pinned. That can leave one cell's modulus a fifth too high. The moduli are Voigt's averages, an upper bound. Neighbours are counted within 1.32 times the cation's usual distance to its three nearest anions, and their means are over the cations. The mean bond length averages each kind of bond's median. The formation energy is from the elements' crystals and molecules, whose runs had their own cutoff and k-meshes, with no correction. The electrons' responses are plain r²SCAN's. The spectrum is of independent electrons on a finer mesh, with the empty bands raised by HSE06's shift. Tauc's line is fitted where α is 30,000 to 200,000 per cm, and no gap is given where it ends well below the cells' lowest transitions. The index is at 633 nm, from ε∞ in a finite field, with that spectrum's dispersion.", "check_against_measurements": {"summary": "Against measurements on dense films and bulk glasses of oxides and oxynitrides, this method's mean error, and its root-mean-square error in a change, were: density 1% low and 5% (45 cases); Young's modulus 18% low and 21% (29 cases); index 1% high and 3% (34 cases); dielectric constant κ 3% low and 37% (76 cases); Tauc gap 13% low and 23% (31 cases, and 1 with no value). Over amorphous materials of all sorts, they were 1% high and 2% for 50 bond lengths, and 1% high and 13% for 53 coordination numbers. No formation energy or thermal conductivity was compared.", "properties": {"density": {"bar": "met", "least_change_taken_as_resolved": "12%"}, "Young's modulus": {"bar": "missed, with an error in a change of 21% (23% among films), against a bar of 11% and 64% for predicting no change", "least_change_taken_as_resolved": "26%"}, "refractive index": {"bar": "missed, with an error in a change of 4.1% among films, against a bar of 3.5% and 19% for predicting no change", "least_change_taken_as_resolved": "7%"}, "dielectric constant κ": {"bar": "missed, with an error in a change of 37% (45% among films), against a bar of 15% and 90% for predicting no change", "least_change_taken_as_resolved": "57%"}, "Tauc gap": {"bar": "missed, with an error in a change of 23%, against a bar of 9% and 39% for predicting no change", "least_change_taken_as_resolved": "26%"}, "mean bond length": {"bar": "missed, with an error in a change of 2.7% among films, against a bar of 2% and 22% for predicting no change", "least_change_taken_as_resolved": "4%"}, "mean coordination number": {"bar": "missed, with an error in a change of 13% (15% among films), against a bar of 10% and 69% for predicting no change", "least_change_taken_as_resolved": "17%"}}}, "atoms_in_the_cell": {"Al": 12, "Hf": 18, "O": 62, "Si": 4}, "density_g_per_cm3": 6.953, "youngs_modulus_gpa": 139.033, "mean_coordination": 5.5, "mean_bond_length_angstrom": 1.986, "formation_energy_ev_per_atom": -3.465, "static_dielectric_constant": 13.72, "refractive_index": 1.925, "tauc_gap_ev": 5.581, "bulk_modulus_gpa": 125.83, "shear_modulus_gpa": 52.831, "electronic_dielectric_constant": 3.619, "hse06_gap_between_levels_at_gamma_ev": 5.348, "failures": [], "structure_from_the_learned_potential": {"cubic_cell_side_angstrom": 10.352, "positions_angstrom": {"Al": [[9.773, 8.232, 8.195], [8.948, 2.803, 6.187], [3.299, 6.227, 9.956], [2.402, 9.82, 2.211], [3.735, 3.462, 8.644], [5.521, 9.618, 1.341], [5.53, 3.471, 6.191], [1.504, 8.07, 9.907], [3.461, 9.4, 4.916], [8.151, 10.049, 2.728], [1.551, 7.089, 6.075], [9.901, 0.209, 6.222]], "Hf": [[6.65, 0.21, 5.774], [8.685, 5.453, 7.193], [4.193, 8.994, 7.925], [6.515, 6.915, 9.603], [2.076, 2.4, 0.902], [0.136, 2.151, 3.424], [1.862, 6.832, 2.718], [7.425, 2.369, 1.454], [4.652, 4.396, 1.573], [7.419, 9.993, 9.302], [9.096, 7.678, 1.284], [2.252, 1.683, 6.153], [4.764, 1.496, 3.434], [7.626, 4.66, 3.781], [9.879, 4.573, 0.577], [9.056, 7.717, 4.74], [1.208, 4.809, 8.22], [7.014, 3.352, 9.018]], "O": [[7.996, 8.113, 8.627], [0.661, 1.017, 7.375], [0.703, 7.248, 4.543], [3.838, 3.461, 5.495], [5.647, 9.019, 9.947], [6.146, 3.1, 2.923], [0.512, 0.852, 4.954], [3.274, 8.02, 9.39], [6.144, 9.989, 7.61], [1.072, 3.663, 9.936], [6.785, 1.426, 9.963], [0.074, 6.225, 1.881], [8.465, 4.125, 2.12], [7.632, 6.914, 3.364], [1.103, 9.141, 8.475], [10.052, 8.039, 10.005], [1.577, 0.904, 9.968], [3.004, 5.738, 1.377], [7.794, 9.345, 1.013], [8.932, 5.567, 5.049], [5.141, 9.909, 4.682], [2.814, 5.473, 3.875], [5.945, 2.002, 5.256], [7.83, 6.353, 0.592], [7.592, 3.557, 6.977], [0.694, 3.441, 1.995], [2.076, 5.401, 6.278], [2.731, 8.634, 3.51], [9.575, 5.25, 9.018], [3.572, 2.847, 2.464], [5.003, 5.999, 0.074], [6.421, 0.566, 2.348], [1.785, 8.455, 1.261], [8.453, 1.13, 6.476], [6.221, 3.8, 0.434], [4.011, 0.142, 1.804], [8.826, 3.01, 4.461], [8.658, 3.06, 10.214], [2.35, 2.989, 7.684], [3.451, 0.311, 7.1], [5.39, 7.377, 4.775], [7.579, 7.168, 6.255], [5.503, 8.135, 2.216], [10.094, 3.891, 6.946], [3.315, 5.135, 8.57], [1.508, 6.319, 9.67], [9.369, 0.132, 9.053], [3.743, 3.118, 10.35], [5.259, 3.056, 7.901], [9.488, 8.772, 2.947], [7.859, 9.614, 4.482], [3.106, 0.811, 4.493], [1.417, 0.933, 2.29], [8.927, 1.263, 2.4], [0.164, 6.769, 7.275], [1.481, 3.227, 4.777], [2.905, 8.279, 6.256], [7.013, 5.379, 8.453], [5.279, 7.282, 7.459], [6.058, 5.108, 5.706], [9.625, 8.897, 6.449], [5.705, 5.532, 2.931]], "Si": [[2.571, 4.424, 5.048], [5.979, 7.091, 3.276], [6.021, 6.708, 6.125], [0.621, 0.326, 8.854]]}}, "structure_relaxed_by_dft": {"cubic_cell_side_angstrom": 10.349, "positions_angstrom": {"Al": [[9.766, 8.245, 8.21], [8.925, 2.795, 6.181], [3.284, 6.187, 9.97], [2.381, 9.846, 2.271], [3.749, 3.439, 8.642], [5.469, 9.624, 1.336], [5.55, 3.468, 6.207], [1.506, 8.04, 9.933], [3.419, 9.509, 5.039], [8.146, 10.054, 2.718], [1.542, 7.049, 6.085], [9.882, 0.221, 6.241]], "Hf": [[6.618, 0.204, 5.767], [8.694, 5.465, 7.186], [4.152, 8.907, 7.894], [6.514, 6.908, 9.624], [2.09, 2.388, 0.91], [0.109, 2.198, 3.405], [1.877, 6.876, 2.756], [7.426, 2.372, 1.439], [4.664, 4.402, 1.575], [7.402, 9.977, 9.287], [9.096, 7.684, 1.309], [2.207, 1.718, 6.089], [4.769, 1.51, 3.432], [7.619, 4.665, 3.765], [9.913, 4.59, 0.589], [9.062, 7.726, 4.745], [1.204, 4.755, 8.22], [7.06, 3.376, 9.017]], "O": [[7.989, 8.095, 8.632], [0.687, 0.989, 7.375], [0.701, 7.229, 4.552], [3.852, 3.48, 5.509], [5.651, 9.008, 9.957], [6.152, 3.11, 2.917], [0.461, 0.925, 4.972], [3.277, 7.969, 9.406], [6.083, 9.947, 7.594], [1.075, 3.618, 9.927], [6.834, 1.43, 9.932], [0.092, 6.246, 1.905], [8.488, 4.128, 2.12], [7.647, 6.946, 3.338], [1.146, 9.106, 8.476], [10.059, 8.032, 10.018], [1.611, 0.878, 9.961], [3.011, 5.753, 1.4], [7.818, 9.349, 1.0], [8.926, 5.583, 5.041], [5.112, 9.958, 4.636], [2.863, 5.53, 3.906], [5.956, 2.013, 5.251], [7.847, 6.345, 0.593], [7.58, 3.568, 6.963], [0.721, 3.471, 1.994], [2.052, 5.366, 6.29], [2.692, 8.703, 3.603], [9.562, 5.21, 9.008], [3.575, 2.865, 2.456], [4.998, 5.957, 0.057], [6.405, 0.57, 2.305], [1.802, 8.467, 1.291], [8.418, 1.124, 6.501], [6.235, 3.798, 0.427], [3.972, 0.162, 1.787], [8.794, 3.018, 4.462], [8.684, 3.062, 10.229], [2.374, 2.936, 7.683], [3.402, 0.161, 6.827], [5.423, 7.402, 4.778], [7.581, 7.18, 6.261], [5.479, 8.135, 2.202], [10.093, 3.863, 6.933], [3.302, 5.106, 8.573], [1.482, 6.276, 9.692], [9.387, 0.064, 9.016], [3.749, 3.109, 10.347], [5.282, 3.045, 7.917], [9.5, 8.793, 2.963], [7.83, 9.622, 4.468], [3.067, 0.892, 4.418], [1.373, 0.952, 2.295], [8.911, 1.274, 2.407], [0.145, 6.761, 7.275], [1.494, 3.262, 4.741], [2.927, 8.165, 6.273], [7.019, 5.396, 8.442], [5.272, 7.25, 7.465], [6.061, 5.108, 5.696], [9.624, 8.899, 6.449], [5.723, 5.546, 2.926]], "Si": [[2.598, 4.444, 5.042], [5.988, 7.11, 3.271], [6.029, 6.703, 6.12], [0.649, 0.295, 8.851]]}}, "run_times": ["melt and quench on the learned potential PET-MAD-S 1.6 (with VASP's single points, to correct its pressure), 6 runs (96 to 101 atoms): 5,002 to 7,903 s each on 4 vCPUs (AMD EPYC, Intel Xeon).", "r²SCAN+rVV10 relaxation in VASP, 6 runs (96 to 101 atoms): 255 to 495 s each on 16 vCPUs (AMD EPYC, Intel Xeon).", "r²SCAN response to a field in VASP, 4 runs (96 to 101 atoms): 1,109 to 1,574 s each on 16 vCPUs (AMD EPYC).", "r²SCAN+rVV10 force constants in VASP, 4 runs (96 to 101 atoms): 480 to 895 s each on 16 vCPUs (AMD EPYC, Intel Xeon).", "r²SCAN+rVV10 elastic constants in VASP, 6 runs (96 to 101 atoms): 816 to 1,598 s each on 16 vCPUs (AMD EPYC, Intel Xeon).", "HSE06 levels in VASP, 4 runs (96 to 101 atoms): 170 to 263 s each on 16 vCPUs (AMD EPYC).", "r²SCAN optical spectrum in VASP, 4 runs (96 to 101 atoms): 370 to 501 s each on 16 vCPUs (AMD EPYC, Intel Xeon)."]}